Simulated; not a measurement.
{"material": "amorphous Al₆₉Hf₃₁ oxynitride with 20% N", "family": "amorphous high-κ oxides", "design": {"base": "Al", "second": "Hf", "second_percent": 31, "third": null, "third_percent": 0, "fourth": null, "fourth_percent": 0, "nitrogen": 20}, "nominal_atomic_percent": {"Al": 27.55, "Hf": 12.38, "N": 12.01, "O": 48.06}, "method": "One cell of this glass, which learned potentials quenched from the melt and DFT then relaxed. One cell's values scatter about the glass's. Springs kept the hot anions from pairing. So fast a quench leaves more disorder than a real glass has, and the composition may really crystallise or unmix. VASP then calculated the cells in r²SCAN+rVV10 at one k-point, without spin. A cell counts as relaxed if no force is over 0.15 eV/Å. A learned potential proposes how the ions follow a strain or a field, and directions in which it slides are pinned. That can leave one cell's modulus a fifth too high. The moduli are Voigt's averages, an upper bound. Neighbours are counted within 1.32 times the cation's usual distance to its three nearest anions, and their means are over the cations. The mean bond length averages each kind of bond's median. The formation energy is from the elements' crystals and molecules, whose runs had their own cutoff and k-meshes, with no correction. The electrons' responses are plain r²SCAN's. The spectrum is of independent electrons on a finer mesh, with the empty bands raised by HSE06's shift. Tauc's line is fitted where α is 30,000 to 200,000 per cm, and no gap is given where it ends well below the cells' lowest transitions. The index is at 633 nm, from ε∞ in a finite field, with that spectrum's dispersion.", "check_against_measurements": {"summary": "Against measurements on dense films and bulk glasses of oxides and oxynitrides, this method's mean error, and its root-mean-square error in a change, were: density 1% low and 5% (45 cases); Young's modulus 18% low and 21% (29 cases); index 1% high and 3% (34 cases); dielectric constant κ 3% low and 37% (76 cases); Tauc gap 13% low and 23% (31 cases, and 1 with no value). Over amorphous materials of all sorts, they were 1% high and 2% for 50 bond lengths, and 1% high and 13% for 53 coordination numbers. No formation energy or thermal conductivity was compared.", "properties": {"density": {"bar": "met", "least_change_taken_as_resolved": "12%"}, "Young's modulus": {"bar": "missed, with an error in a change of 21% (23% among films), against a bar of 11% and 64% for predicting no change", "least_change_taken_as_resolved": "26%"}, "refractive index": {"bar": "missed, with an error in a change of 4.1% among films, against a bar of 3.5% and 19% for predicting no change", "least_change_taken_as_resolved": "7%"}, "dielectric constant κ": {"bar": "missed, with an error in a change of 37% (45% among films), against a bar of 15% and 90% for predicting no change", "least_change_taken_as_resolved": "57%"}, "Tauc gap": {"bar": "missed, with an error in a change of 23%, against a bar of 9% and 39% for predicting no change", "least_change_taken_as_resolved": "26%"}, "mean bond length": {"bar": "missed, with an error in a change of 2.7% among films, against a bar of 2% and 22% for predicting no change", "least_change_taken_as_resolved": "4%"}, "mean coordination number": {"bar": "missed, with an error in a change of 13% (15% among films), against a bar of 10% and 69% for predicting no change", "least_change_taken_as_resolved": "17%"}}}, "atoms_in_the_cell": {"Al": 28, "Hf": 13, "N": 12, "O": 50}, "density_g_per_cm3": 5.747, "youngs_modulus_gpa": 166.885, "mean_coordination": 5.073, "mean_bond_length_angstrom": 1.953, "formation_energy_ev_per_atom": -2.982, "static_dielectric_constant": 13.151, "refractive_index": 1.948, "tauc_gap_ev": 4.388, "bulk_modulus_gpa": 124.212, "shear_modulus_gpa": 65.39, "electronic_dielectric_constant": 3.688, "hse06_gap_between_levels_at_gamma_ev": 4.608, "failures": [], "structure_from_the_learned_potential": {"cubic_cell_side_angstrom": 10.545, "positions_angstrom": {"Al": [[1.983, 10.517, 9.12], [6.969, 3.765, 4.87], [8.805, 1.029, 9.818], [4.251, 6.849, 2.449], [5.811, 7.57, 7.073], [10.14, 2.828, 1.284], [6.639, 6.874, 4.309], [5.487, 10.303, 7.29], [3.646, 0.831, 2.874], [5.224, 7.396, 10.07], [7.177, 8.026, 1.585], [9.713, 7.176, 1.74], [9.171, 6.361, 7.287], [3.411, 5.771, 8.489], [9.263, 3.558, 7.511], [3.635, 6.332, 5.285], [0.547, 1.904, 4.354], [1.568, 2.575, 6.829], [6.92, 2.11, 7.642], [1.643, 7.891, 3.843], [0.974, 5.251, 6.232], [5.68, 9.793, 3.466], [2.575, 8.081, 0.382], [5.033, 4.43, 0.351], [8.406, 9.253, 7.702], [9.063, 5.787, 4.232], [4.47, 3.956, 3.441], [1.214, 5.386, 0.08]], "Hf": [[9.375, 9.198, 4.028], [4.201, 1.862, 5.568], [1.493, 4.734, 3.29], [5.354, 10.44, 0.004], [8.644, 5.011, 0.027], [0.267, 0.085, 6.743], [6.645, 2.196, 1.636], [4.109, 2.34, 8.845], [7.97, 1.15, 5.098], [6.7, 5.019, 8.061], [0.467, 10.238, 1.574], [0.68, 7.877, 8.817], [2.935, 9.635, 5.912]], "N": [[6.307, 1.037, 6.213], [1.23, 9.313, 10.447], [5.843, 7.91, 2.947], [5.159, 6.514, 8.462], [7.754, 3.381, 6.436], [1.618, 9.328, 7.675], [2.219, 6.651, 9.661], [5.281, 0.451, 1.996], [1.795, 1.082, 5.572], [3.625, 5.514, 3.621], [4.241, 0.007, 4.439], [8.728, 5.059, 8.537]], "O": [[4.766, 6.242, 0.823], [3.716, 4.278, 9.552], [0.411, 2.917, 2.838], [10.028, 0.51, 3.443], [9.326, 10.459, 8.55], [8.952, 9.824, 6.05], [7.401, 6.596, 6.853], [2.858, 5.68, 6.756], [7.402, 0.757, 0.343], [4.085, 8.752, 10.312], [1.182, 1.346, 8.22], [5.261, 2.531, 0.108], [6.474, 8.578, 0.078], [8.391, 7.442, 4.351], [7.322, 2.423, 3.674], [5.238, 3.602, 4.996], [8.4, 3.261, 1.18], [0.328, 8.313, 2.678], [2.101, 0.374, 2.235], [9.215, 7.869, 8.291], [8.433, 2.321, 8.669], [0.463, 6.522, 7.38], [10.357, 6.594, 0.188], [3.496, 2.487, 3.515], [3.124, 7.973, 4.793], [3.884, 0.625, 7.213], [10.078, 5.67, 2.793], [5.666, 3.288, 7.993], [3.422, 0.699, 9.892], [6.636, 4.811, 10.117], [6.722, 9.044, 7.683], [1.341, 3.681, 5.105], [5.372, 6.702, 5.525], [2.108, 4.874, 1.454], [0.756, 9.124, 5.01], [9.851, 1.781, 5.758], [8.757, 8.814, 1.925], [9.644, 5.348, 5.786], [0.477, 3.826, 7.429], [10.134, 1.216, 0.507], [8.041, 6.505, 1.298], [5.879, 0.804, 8.752], [0.012, 4.041, 0.072], [3.239, 3.01, 7.091], [1.24, 6.297, 4.596], [5.527, 3.937, 2.062], [2.753, 7.789, 2.145], [7.397, 10.09, 3.963], [7.364, 5.245, 4.042], [4.535, 8.83, 6.85]]}}, "structure_relaxed_by_dft": {"cubic_cell_side_angstrom": 10.532, "positions_angstrom": {"Al": [[1.977, 10.511, 9.128], [6.958, 3.755, 4.856], [8.791, 1.027, 9.809], [4.25, 6.84, 2.444], [5.801, 7.564, 7.07], [10.128, 2.831, 1.276], [6.632, 6.868, 4.309], [5.476, 10.293, 7.282], [3.624, 0.838, 2.867], [5.227, 7.384, 10.061], [7.182, 8.039, 1.583], [9.707, 7.17, 1.738], [9.161, 6.351, 7.273], [3.409, 5.755, 8.474], [9.263, 3.539, 7.485], [3.624, 6.328, 5.275], [0.551, 1.899, 4.355], [1.57, 2.579, 6.823], [6.906, 2.101, 7.625], [1.645, 7.879, 3.837], [0.974, 5.25, 6.219], [5.671, 9.788, 3.467], [2.568, 8.069, 0.382], [5.028, 4.421, 0.341], [8.396, 9.241, 7.701], [9.052, 5.767, 4.216], [4.463, 3.948, 3.428], [1.218, 5.374, 0.072]], "Hf": [[9.367, 9.183, 4.037], [4.192, 1.863, 5.562], [1.502, 4.718, 3.285], [5.348, 10.431, 0.004], [8.634, 5.01, 0.022], [0.274, 0.091, 6.753], [6.634, 2.192, 1.623], [4.098, 2.325, 8.832], [7.975, 1.155, 5.089], [6.698, 5.002, 8.036], [0.439, 10.214, 1.568], [0.662, 7.867, 8.812], [2.927, 9.624, 5.899]], "N": [[6.299, 1.031, 6.199], [1.228, 9.304, 10.446], [5.838, 7.907, 2.943], [5.159, 6.499, 8.453], [7.74, 3.374, 6.423], [1.617, 9.333, 7.685], [2.219, 6.645, 9.642], [5.273, 0.453, 2.0], [1.795, 1.081, 5.576], [3.627, 5.51, 3.616], [4.235, 0.016, 4.437], [8.724, 5.045, 8.518]], "O": [[4.765, 6.228, 0.821], [3.706, 4.27, 9.538], [0.401, 2.907, 2.836], [9.996, 0.518, 3.487], [9.332, 10.429, 8.564], [8.945, 9.818, 6.057], [7.396, 6.598, 6.832], [2.85, 5.681, 6.744], [7.389, 0.75, 0.339], [4.083, 8.735, 10.31], [1.189, 1.359, 8.23], [5.259, 2.524, 0.094], [6.477, 8.569, 0.07], [8.387, 7.426, 4.325], [7.313, 2.414, 3.656], [5.232, 3.584, 4.979], [8.39, 3.254, 1.167], [0.323, 8.3, 2.688], [2.068, 0.363, 2.261], [9.188, 7.848, 8.297], [8.426, 2.299, 8.641], [0.46, 6.533, 7.355], [10.353, 6.594, 0.182], [3.463, 2.498, 3.501], [3.13, 7.968, 4.777], [3.882, 0.631, 7.215], [10.076, 5.662, 2.78], [5.657, 3.277, 7.988], [3.424, 0.689, 9.896], [6.632, 4.804, 10.093], [6.712, 9.037, 7.671], [1.336, 3.673, 5.099], [5.359, 6.701, 5.52], [2.106, 4.85, 1.445], [0.763, 9.103, 5.014], [9.848, 1.8, 5.782], [8.765, 8.835, 1.911], [9.636, 5.338, 5.773], [0.488, 3.836, 7.425], [10.11, 1.216, 0.513], [8.034, 6.514, 1.297], [5.872, 0.808, 8.74], [0.012, 4.038, 0.061], [3.241, 3.015, 7.071], [1.255, 6.284, 4.589], [5.513, 3.925, 2.049], [2.743, 7.77, 2.143], [7.385, 10.074, 3.968], [7.349, 5.237, 4.034], [4.517, 8.817, 6.855]]}}, "run_times": ["melt and quench on the learned potential PET-MAD-S 1.6 (with VASP's single points, to correct its pressure), 6 runs (98 to 103 atoms): 4,759 to 5,747 s each on 4 vCPUs (AMD EPYC).", "r²SCAN+rVV10 relaxation in VASP, 6 runs (98 to 103 atoms): 268 to 468 s each on 16 vCPUs (AMD EPYC, Intel Xeon).", "r²SCAN response to a field in VASP, 4 runs (98 to 103 atoms): 546 to 1,296 s each on 16 vCPUs (AMD EPYC, Intel Xeon).", "r²SCAN+rVV10 force constants in VASP, 4 runs (98 to 103 atoms): 387 to 667 s each on 16 vCPUs (AMD EPYC, Intel Xeon).", "r²SCAN+rVV10 elastic constants in VASP, 6 runs (98 to 103 atoms): 617 to 2,354 s each on 16 vCPUs (AMD EPYC, Intel Xeon).", "HSE06 levels in VASP, 4 runs (98 to 103 atoms): 133 to 279 s each on 16 vCPUs (AMD EPYC, Intel Xeon).", "r²SCAN optical spectrum in VASP, 4 runs (98 to 103 atoms): 444 to 706 s each on 16 vCPUs (AMD EPYC, Intel Xeon)."]}